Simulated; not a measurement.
{"formula": "CsZnSnCl5", "space_group": "C2/c", "property": "Bader charges", "method": {"name": "r²SCAN+rVV10, with Bader's analysis of the density", "program": "our DFT code", "known_error": "In our tests on over 100 crystals, our DFT code's and VASP's mean charges of an element differed by 0.01 e in the median, and by about 0.3 e at most, in perchlorates, where our DFT code's match a calculation with all the electrons."}, "notes": ["A Bader charge is not an oxidation state: in a salt it's usually smaller, and in an alloy it also counts how the atoms share the space.", "Our own script averages the atoms' charges, and gives any maximum of the density on a bond between two like atoms of a non-metal or metalloid to those atoms.", "The values leave out spin–orbit coupling.", "The remaining notes are on the crystal's structure and ground state.", "The gap of a halide in r²SCAN+rVV10 is typically 25 to 35% too narrow, by our tests."], "structure": {"cell": {"a": 9.202, "b": 12.541, "c": 9.765, "beta": 114.91}, "sites": [["Cs", "4e", 0, 0.356, 0.25], ["Zn", "4e", 0, 0.6906, 0.25], ["Sn", "4a", 0, 0, 0], ["Cl", "4e", 0, 0.0917, 0.25], ["Cl", "8f", 0.109, 0.2109, 0.6226], ["Cl", "8f", 0.1825, 0.4139, 0.9356]], "relaxed_in": "r²SCAN+rVV10", "starting_structure": "a calculated one from the Alexandria database"}, "values": {"mean_charges_e": {"Cs": 0.88, "Zn": 1.18, "Sn": 1.37, "Cl": -0.69}, "mean_basin_volumes_Å3": {"Cs": 38.7, "Zn": 12.7, "Sn": 22.8, "Cl": 34.8}}, "ground_state": {"method": "r²SCAN+rVV10", "program": "our DFT code", "energy_above_hull_meV_per_atom": 61, "magnetic_order": "none"}, "notes_on_the_results": {"notes": ["The basins leave out 3% of the cell, where the density is under 0.001 electrons per bohr³."]}, "run_times": {"this_property": ["Our DFT code, r²SCAN+rVV10 single point with Bader charges (16 atoms, 84 k-points): 10 s on 16 vCPUs (AMD EPYC)."]}}